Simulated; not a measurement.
{"formula": "CsMgPuTe3", "space_group": "Cmcm", "property": "Bader charges", "method": {"name": "r²SCAN+rVV10, with Bader's analysis of the density", "program": "our DFT code", "known_error": "In our tests on over 100 crystals, our DFT code's and VASP's mean charges of an element differed by 0.01 e in the median, and by about 0.3 e at most, in perchlorates, where our DFT code's match a calculation with all the electrons."}, "notes": ["Sites are numbered by element in the order of the structure's list, and are given only where an element's atoms differ by 0.05 e or more.", "A Bader charge is not an oxidation state: in a salt it's usually smaller, and in an alloy it also counts how the atoms share the space.", "Our own script averages the atoms' charges, and gives any maximum of the density on a bond between two like atoms of a non-metal or metalloid to those atoms.", "The values leave out spin–orbit coupling.", "The remaining notes are on the crystal's structure and ground state.", "A partly filled 5f shell has several states in r²SCAN, and a calculation can end in one that is up to 0.1 eV per atom above the lowest, with another gap and another ranking of the magnetic orders.", "r²SCAN+rVV10 can choose the wrong magnetic order, or give one to a crystal that really has none."], "caution": "The crystal's structure or ground state is in some doubt; see the notes after the results.", "values": {"mean_charges_e": {"Cs": 0.79, "Mg": 1.59, "Pu": 1.6, "Te": -1.33}, "charges_of_unlike_sites_e": {"Te1": -1.41, "Te2": -1.29}, "mean_basin_volumes_Å3": {"Cs": 40.3, "Mg": 7.2, "Pu": 23.4, "Te": 53.0}}, "structure": {"cell": {"a": 4.594, "b": 16.567, "c": 12.078}, "sites": [["Cs", "4c", 0, 0.256, 0.25], ["Mg", "4c", 0, 0.5394, 0.25], ["Pu", "4a", 0, 0, 0], ["Te", "4c", 0, 0.9396, 0.25], ["Te", "8f", 0, 0.375, 0.5541]], "relaxed_in": "r²SCAN+rVV10", "starting_structure": "a calculated one from the Open Quantum Materials Database"}, "ground_state": {"method": "r²SCAN+rVV10", "program": "our DFT code", "energy_above_hull_meV_per_atom": 0, "magnetic_order": "ferromagnetic"}, "notes_on_the_results": {"notes": ["The remaining notes are on the crystal's structure and ground state.", "The ground state's moments on plutonium are the spins alone, without the orbital moments that spin–orbit coupling brings. The real moments on plutonium, and their order, may be quite different, or they may vanish.", "The gap depends on the magnetic order: on the k-points of the final runs in r²SCAN+rVV10, an order with opposed spins at +2.6 meV per Pu has a gap about 0.4 eV wider than the given order's.", "In r²SCAN+rVV10, a gap as narrow as this crystal's is often half the real one, or less."]}, "run_times": {"this_property": ["Our DFT code, r²SCAN+rVV10 single point with Bader charges (12 atoms, 96 k-points, spin-polarised): 77 s on 16 vCPUs (Intel Xeon)."]}}